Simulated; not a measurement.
{"formula": "Bi3GaS6", "space_group": "Cmc2_1", "property": "dielectric response", "method": {"name": "r²SCAN perturbation theory for the field, and r²SCAN+rVV10 finite displacements for the vibrations, at 0 K", "program": "dft", "known_error": "In our tests of r²SCAN on salts of Pb or Bi, without spin–orbit coupling, the static permittivity was typically 17% from the measured one and up to 68% (12 crystals), and the electronic permittivity was typically 26% too low where it was over 10 (6 crystals)."}, "notes": ["r²SCAN can greatly overstate the polar distortion of a salt of Pb or Bi, and the frequencies and the static permittivity may then be well off.", "The indices and the reflectance, at normal incidence, hold well below the gap and above the vibrations, and the polarisability is by Clausius and Mossotti's relation. A single permittivity is a mean over directions, and the single index and the reflectance follow from the mean electronic permittivity. The principal indices are listed lowest first, and the birefringence is their spread.", "Tensors have x along a and y in the plane of a and b, and a Born tensor is that of the atom at its site's listed position, with a row for each direction of the field. An element's sites are numbered in the structure's order.", "The listed frequencies are harmonic, at Γ and transverse, with each degenerate set given once. Stability away from Γ wasn't calculated.", "The static permittivity is for a cell that keeps its shape, so it leaves out any part from a piezoelectric strain.", "The remaining notes are on the crystal's structure and ground state.", "Without spin–orbit coupling, the gap in r²SCAN+rVV10 of a compound of Pb, Bi or Po can be far wider than the real one, as it is in PbTe and Bi₂Te₃.", "With spin–orbit coupling a gap in r²SCAN+rVV10 is usually too narrow, so it needn't be nearer the real one than the gap without."], "structure": {"cell": {"a": 10.984, "b": 13.597, "c": 6.538}, "sites": [["Bi", "4a", 0, 0.1019, 0], ["Bi", "8b", 0.1861, 0.3959, 0.0706], ["Ga", "4a", 0, 0.3022, 0.6146], ["S", "4a", 0, 0.2798, 0.2744], ["S", "4a", 0, 0.4553, 0.7572], ["S", "8b", 0.1608, 0.028, 0.2877], ["S", "8b", 0.1639, 0.2353, 0.7826]], "relaxed_in": "r²SCAN+rVV10", "starting_structure": "a calculated one from the Alexandria database"}, "values": {"static_permittivity": 63.3, "electronic_permittivity": 11.0, "ionic_permittivity": 52.3, "refractive_index": 3.32, "principal_refractive_indices": [3.276, 3.313, 3.364], "birefringence": 0.088, "reflectance_below_the_gap": 0.288, "electronic_polarisability_Å3_per_formula_unit": 44.8, "static_permittivity_tensor": [[84.5, 0, 0], [0, 66.1, 0], [0, 0, 39.3]], "electronic_permittivity_tensor": [[11.3, 0, 0], [0, 10.7, 0], [0, 0, 11.0]], "born_charges_e": [{"site": "Bi1", "mean": 5.34, "tensor": [[6.04, 0, 0], [0, 4.97, -0.34], [0, -0.56, 5.0]]}, {"site": "Bi2", "mean": 5.85, "tensor": [[6.46, 0.52, 0.33], [0.29, 5.7, -0.17], [0.53, -0.07, 5.4]]}, {"site": "Ga", "mean": 2.66, "tensor": [[2.05, 0, 0], [0, 2.09, -0.28], [0, 0.16, 3.84]]}, {"site": "S1", "mean": -3.03, "tensor": [[-2.72, 0, 0], [0, -2.58, -0.03], [0, 0.28, -3.81]]}, {"site": "S2", "mean": -3.54, "tensor": [[-4.05, 0, 0], [0, -3.48, 1.1], [0, 0.68, -3.09]]}, {"site": "S3", "mean": -3.41, "tensor": [[-4.16, -0.23, -0.99], [-0.13, -2.49, -0.23], [-0.68, -0.2, -3.57]]}, {"site": "S4", "mean": -3.16, "tensor": [[-2.96, 0.53, 0.82], [0.52, -3.71, -0.85], [0.76, -0.61, -2.8]]}], "infrared_active_frequencies_cm-1": [34, 34, 38, 44, 54, 57, 66, 73, 82, 86, 92, 96, 110, 111, 120, 123, 139, 142, 150, 151, 158, 163, 172, 175, 184, 184, 194, 196, 198, 205, 228, 230, 236, 255, 260, 285, 302, 318, 322, 324, 332, 334, 360, 360], "permittivity_that_each_adds": [8.3, 1.6, 0.26, 2.06, 1.35, 0.02, 17.5, 0.02, 2.15, 2.29, 0.97, 3.02, 0.44, 0.13, 1.29, 0.0, 1.76, 0.09, 0.39, 0.15, 2.01, 0.01, 1.35, 2.9, 0.0, 0.66, 0.27, 0.0, 0.03, 0.02, 0.01, 0.23, 0.16, 0.01, 0.05, 0.17, 0.0, 0.0, 0.18, 0.21, 0.09, 0.0, 0.13, 0.0], "other_optical_frequencies_cm-1": [27, 37, 63, 70, 101, 147, 163, 166, 177, 217, 222, 292, 324], "highest_polar_longitudinal_frequency_cm-1": 373}, "ground_state": {"method": "r²SCAN+rVV10", "program": "dft", "energy_above_hull_meV_per_atom": 34, "magnetic_order": "none"}, "notes_on_the_results": {"notes": ["Of the 52.3 that the ions add to the mean permittivity, 17.5 comes from the vibration at 66 cm⁻¹ (kinetic energy 44% S, 31% Bi and 25% Ga) and 8.30 from that at 34 cm⁻¹ (93% Bi). The polar vibrations' mean frequency, weighted by what each adds and taken over inverse squares, is 57 cm⁻¹.", "The lowest optical vibration's kinetic energy is 97% Bi, and the highest one's 74% S and 26% Ga."]}, "run_times": {"this_property": ["r²SCAN+rVV10 finite-difference Γ-point phonons with their ground state (20 atoms, 36 k-points): 6.3 min on 16 vCPUs (Intel Xeon).", "r²SCAN DFPT permittivity and Born charges with their ground state (20 atoms, 36 k-points, further k-points of its own for the field's response): 52 s on 16 vCPUs (AMD EPYC).", "Together these used 1.9 vCPU-hours."]}}